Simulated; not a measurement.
{"material": "amorphous SiO₂/largely crystalline HfO₂ with an oxide layer of 75% V and 25% Dy", "family": "dipole layers between amorphous silica and largely crystalline hafnia", "design": {"dopant": "V", "codopant": "Dy", "share": 25}, "added_cations_1e14_per_cm2": {"Dy": 1.81, "V": 5.44}, "method": "Learned potentials made this structure. NEP89 quenched the two films, and PET-MAD relaxed them, and then, with every mass set to 25 u, melted the middle of the stack at 5000 K, held it at 3200 K for 4.5 ps, cooled it to 1400 K in 9 ps and then to 100 K, and relaxed it. r²SCAN in our DFT code at 500 eV (PAW, Γ point, dipole correction) then relaxed it for up to 12 steps, towards 0.12 eV/Å. Atoms tagged 0 stayed where the potentials put them, and those tagged 2 moved as one body. The undoped stacks' and crystalline oxides' values were calculated beforehand in our DFT code, with the same PAW files. A threshold shift is the vacuum step of a blank, which is the same stack with a layer of HfO₂, less this stack's. The learned potential is poor for open 4f shells, so it melted Y in place of Dy, and only the DFT relaxation tells the two apart. There Dy is trivalent, with its 4f electrons held in the core, so their levels are left out of the gap.", "check_against_measurements": "This method missed its check: for six elements, differences between mean shifts were 0.32 V off, where 0.25 was allowed and predicting no change gives 0.44. That supports a large change's direction, and not its size. The other quantities are unchecked. Measured with Dy alone, in other stacks: about −0.25 V from a 1 nm cap, of which an unknown share reached the interface (Van Elshocht et al., Journal of Vacuum Science and Technology B 27, 209, 2009). No measured shift was compared for V.", "limits": "There is no silicon channel, gate metal or fixed charge, and the layer was put at the interface by hand. The potentials have no explicit long-range electrostatics. PET-MAD's energies favour large dipoles more than r²SCAN's do, so it probably exaggerates differences between layers. The slab's free faces can set its gap. The melt's height is fixed by an assumed volume for each oxide, which the added thickness mostly repeats.", "note": "This is one small glass. Its step scatters from glass to glass by 0.6 to 1.2 V, depending on the layer, so only the mean of many is a prediction. A state's shares are as our DFT code divides it among the atoms, and another division would give other shares.", "caution": "Some of these results are doubtful; see the notes after them.", "zero_of_the_shifts": "The blank only adds HfO₂ to HfO₂, which should shift nothing, yet its vacuum step lies 0.26 ± 0.05 V from that of the stack with no layer, for an unknown cause. So the zero of these shifts is unsure by about that much, and those from the blank were mostly more negative than the measured ones. This layer's mean shift is negative from the blank and positive from the stack with no layer, so the calculation doesn't show which way it moves a threshold.", "threshold_shift_of_all_cells_V": {"mean": -0.246, "standard_error": 0.07, "cells": 124, "mean_from_the_stack_with_no_layer": 0.017}, "r2SCAN": {"vacuum_step_hafnia_less_silica_eV": 0.006, "slab_gap_eV": 2.088, "highest_filled_state_shares": {"O": 0.95, "Si": 0.0, "Hf": 0.05, "Dy": 0.0, "V": 0.0}, "lowest_empty_state_shares": {"O": 0.26, "Si": 0.0, "Hf": 0.04, "Dy": 0.0, "V": 0.7}, "threshold_shift_V": -1.633, "largest_force_left_eV_per_angstrom": 0.059, "dopants": {"Dy": {"effective_coordination_number": 5.05, "oxygen_bond_angstrom": 2.241, "share_of_its_oxygens_on_Si": 0.09, "share_of_its_oxygens_on_Hf": 0.73}, "V": {"effective_coordination_number": 4.04, "oxygen_bond_angstrom": 1.747, "share_of_its_oxygens_on_Si": 0.0, "share_of_its_oxygens_on_Hf": 0.88}}, "Si_O_Si_bridges": 46, "oxygens_on_one_Si": 3, "O_O_bonds": 0}, "structure_from_the_learned_potentials": {"cell_angstrom": [10.5, 10.5, 30.0], "elements": "O O O Si O Si Si Si O O O O O O Si O Si Si O O O O O O Si O Si O O Si Si Si O Si O O O Si Si O O O O O O O O Si O O O Si O Si O O O O O O Si O Si O Si O Si O Si O Si O O O O O O O Hf O O O O O O Hf Hf Hf O Hf O Hf O O Hf O O O O O O O O O O Hf O O Hf O O O O Hf O Hf Hf O O O O Hf O Hf O O Hf O O O Hf Hf O O Hf Hf Hf Hf O Hf Hf O O Hf Dy O O O O V O O V O O Dy V V O V O O O V O O O O O O", "tags": "10100011111111100111100011000101010111110011101110101110000000100111000011211211212212221111122212121121122211221111222221211221111121222221222111111111111111111111111111", "positions_angstrom": [[5.463, 7.849, 11.476], [4.009, 0.845, 5.836], [1.348, 1.773, 12.286], [4.506, 9.771, 5.95], [3.148, 3.468, 6.303], [2.521, 4.906, 6.899], [3.285, 4.962, 9.862], [9.129, 2.964, 9.358], [5.649, 10.372, 12.383], [9.838, 5.944, 11.084], [9.372, 2.536, 12.569], [10.09, 9.14, 12.257], [2.041, 5.693, 10.531], [8.369, 7.155, 12.861], [5.395, 1.454, 12.239], [4.399, 2.02, 8.196], [7.486, 9.611, 6.142], [3.951, 2.021, 9.786], [3.865, 1.404, 13.001], [3.052, 0.817, 10.47], [7.757, 9.228, 11.424], [7.993, 0.663, 6.0], [10.472, 0.589, 6.385], [8.596, 8.468, 5.728], [6.164, 9.307, 11.313], [7.29, 6.219, 10.538], [9.773, 7.464, 6.283], [3.448, 8.718, 5.239], [9.188, 4.302, 8.413], [2.556, 0.752, 12.036], [3.411, 1.947, 6.898], [8.357, 5.998, 11.748], [0.634, 7.739, 5.394], [0.3, 2.929, 11.867], [2.069, 1.305, 7.556], [2.194, 9.738, 12.461], [5.129, 9.802, 15.414], [8.596, 8.777, 12.761], [0.882, 5.9, 11.653], [7.912, 2.976, 10.436], [2.666, 6.396, 6.191], [0.243, 10.16, 8.781], [0.992, 7.974, 10.262], [3.13, 3.371, 10.111], [0.849, 4.381, 12.356], [9.349, 5.873, 6.211], [5.793, 9.873, 9.839], [0.983, 8.704, 12.963], [1.242, 7.08, 12.737], [8.902, 1.745, 8.279], [5.258, 2.025, 10.737], [9.834, 4.478, 6.924], [4.696, 5.501, 10.46], [7.926, 3.086, 12.078], [0.003, 2.866, 10.24], [1.863, 9.152, 7.079], [10.144, 7.732, 7.86], [6.03, 9.548, 5.369], [9.42, 3.087, 6.119], [0.948, 4.583, 7.073], [9.185, 1.55, 6.679], [3.348, 5.159, 8.256], [5.764, 6.698, 10.35], [7.209, 9.273, 7.705], [2.166, 7.961, 5.965], [4.344, 1.0, 17.467], [0.309, 8.565, 9.056], [7.857, 4.643, 12.492], [1.078, 0.036, 7.441], [4.611, 9.432, 7.548], [5.838, 8.989, 8.503], [5.655, 7.423, 8.891], [0.812, 9.479, 19.394], [3.372, 7.226, 15.612], [1.672, 4.32, 24.708], [2.907, 0.251, 20.598], [3.269, 8.491, 17.878], [4.111, 0.811, 24.758], [4.011, 1.044, 15.475], [8.677, 3.533, 20.28], [1.707, 2.574, 22.752], [3.153, 3.753, 17.782], [1.671, 0.82, 24.705], [6.923, 7.815, 24.709], [9.525, 9.868, 17.691], [5.548, 4.314, 23.235], [0.3, 4.317, 23.233], [8.216, 6.063, 24.333], [7.324, 0.96, 16.535], [7.161, 2.457, 20.705], [0.554, 0.916, 21.098], [1.783, 6.132, 20.666], [9.264, 2.33, 17.953], [4.113, 4.313, 24.759], [5.548, 0.812, 23.236], [9.361, 0.816, 24.761], [0.584, 6.206, 18.973], [1.709, 9.565, 22.751], [0.665, 7.942, 16.985], [9.364, 4.315, 24.758], [0.982, 2.694, 19.237], [0.637, 7.806, 21.214], [9.68, 2.568, 22.943], [3.274, 6.121, 19.068], [0.709, 4.146, 17.056], [8.215, 9.563, 24.334], [9.685, 9.568, 22.945], [4.432, 2.563, 22.945], [7.073, 9.56, 20.66], [2.976, 4.304, 20.795], [6.958, 6.066, 22.75], [9.683, 6.066, 22.94], [3.002, 8.101, 20.574], [4.465, 4.374, 19.433], [5.68, 8.051, 21.054], [2.205, 2.303, 20.766], [8.214, 2.565, 24.336], [4.433, 9.562, 22.943], [6.959, 9.56, 22.752], [6.923, 4.317, 24.706], [1.673, 7.814, 24.702], [0.665, 9.874, 16.28], [1.709, 6.062, 22.746], [6.918, 6.166, 17.447], [0.43, 4.606, 21.005], [4.433, 6.063, 22.943], [0.297, 0.819, 23.235], [8.374, 0.682, 20.226], [8.365, 8.352, 19.813], [5.765, 3.96, 20.921], [9.613, 7.771, 18.394], [10.171, 0.783, 19.174], [9.365, 7.813, 24.755], [6.351, 1.918, 18.842], [0.3, 7.814, 23.23], [5.551, 7.812, 23.236], [2.964, 6.062, 24.331], [2.963, 2.564, 24.334], [4.113, 7.812, 24.759], [10.01, 4.302, 19.137], [2.964, 9.562, 24.333], [6.957, 2.563, 22.753], [6.92, 0.814, 24.706], [4.692, 7.798, 19.31], [1.974, 6.247, 17.198], [3.974, 2.28, 19.716], [2.389, 2.305, 15.705], [0.711, 9.011, 14.51], [8.673, 5.669, 18.356], [1.801, 2.81, 17.239], [5.203, 2.738, 15.252], [5.755, 6.085, 19.083], [8.705, 1.865, 16.366], [8.231, 7.623, 16.914], [5.606, 7.864, 17.144], [7.243, 9.346, 16.031], [5.012, 0.982, 19.041], [3.982, 8.583, 16.327], [8.065, 9.397, 14.118], [6.387, 3.795, 15.893], [6.676, 2.289, 12.788], [2.738, 9.98, 15.85], [6.193, 4.053, 17.564], [1.843, 9.393, 20.775], [5.618, 9.74, 19.103], [8.057, 3.315, 15.553], [5.834, 0.803, 21.116], [1.186, 1.04, 17.537], [9.855, 0.967, 15.539], [6.412, 5.439, 15.509]]}, "structure_after_r2SCAN": {"cell_angstrom": [10.5, 10.5, 30.0], "elements": "O O O Si O Si Si Si O O O O O O Si O Si Si O O O O O O Si O Si O O Si Si Si O Si O O O Si Si O O O O O O O O Si O O O Si O Si O O O O O O Si O Si O Si O Si O Si O Si O O O O O O O Hf O O O O O O Hf Hf Hf O Hf O Hf O O Hf O O O O O O O O O O Hf O O Hf O O O O Hf O Hf Hf O O O O Hf O Hf O O Hf O O O Hf Hf O O Hf Hf Hf Hf O Hf Hf O O Hf Dy O O O O V O O V O O Dy V V O V O O O V O O O O O O", "tags": "10100011111111100111100011000101010111110011101110101110000000100111000011211211212212221111122212121121122211221111222221211221111121222221222111111111111111111111111111", "positions_angstrom": [[5.552, 7.856, 11.48], [4.009, 0.845, 5.836], [1.417, 1.732, 12.246], [4.506, 9.771, 5.95], [3.148, 3.468, 6.303], [2.521, 4.906, 6.899], [3.34, 4.955, 9.86], [9.165, 2.96, 9.35], [5.783, 10.389, 12.367], [9.9, 5.925, 11.046], [9.437, 2.496, 12.538], [10.205, 9.116, 12.171], [2.078, 5.655, 10.513], [8.449, 7.17, 12.811], [5.483, 1.457, 12.189], [4.399, 2.02, 8.196], [7.486, 9.611, 6.142], [4.012, 2.017, 9.783], [3.957, 1.401, 12.918], [3.114, 0.808, 10.427], [7.853, 9.22, 11.353], [7.993, 0.663, 6.0], [10.472, 0.589, 6.385], [8.596, 8.468, 5.728], [6.256, 9.309, 11.295], [7.338, 6.206, 10.52], [9.773, 7.464, 6.283], [3.448, 8.718, 5.239], [9.188, 4.302, 8.413], [2.65, 0.736, 12.0], [3.411, 1.947, 6.898], [8.422, 5.998, 11.718], [0.634, 7.739, 5.394], [0.363, 2.881, 11.837], [2.069, 1.305, 7.556], [2.312, 9.709, 12.384], [5.423, 9.807, 15.338], [8.708, 8.785, 12.69], [0.932, 5.847, 11.633], [7.962, 2.993, 10.431], [2.666, 6.396, 6.191], [0.243, 10.16, 8.781], [1.152, 7.971, 10.165], [3.215, 3.371, 10.14], [0.894, 4.338, 12.336], [9.349, 5.873, 6.211], [5.827, 9.872, 9.835], [1.098, 8.685, 12.884], [1.317, 7.056, 12.664], [8.902, 1.745, 8.279], [5.353, 1.999, 10.677], [9.834, 4.478, 6.924], [4.742, 5.51, 10.453], [8.005, 3.089, 12.066], [0.052, 2.844, 10.209], [1.863, 9.152, 7.079], [10.144, 7.732, 7.86], [6.03, 9.548, 5.369], [9.42, 3.087, 6.119], [0.948, 4.583, 7.073], [9.185, 1.55, 6.679], [3.348, 5.159, 8.256], [5.813, 6.704, 10.35], [7.209, 9.273, 7.705], [2.166, 7.961, 5.965], [4.64, 0.954, 17.422], [0.361, 8.564, 9.029], [7.962, 4.645, 12.486], [1.078, 0.036, 7.441], [4.611, 9.432, 7.548], [5.838, 8.989, 8.503], [5.655, 7.423, 8.891], [1.215, 9.52, 19.264], [3.668, 7.208, 15.482], [2.025, 4.318, 24.575], [3.236, 0.27, 20.546], [3.605, 8.494, 17.756], [4.464, 0.809, 24.625], [4.3, 1.029, 15.474], [9.0, 3.586, 20.151], [2.06, 2.572, 22.619], [3.488, 3.754, 17.661], [2.023, 0.818, 24.572], [7.276, 7.813, 24.576], [9.856, 9.854, 17.59], [5.901, 4.312, 23.102], [0.653, 4.315, 23.1], [8.569, 6.062, 24.2], [7.647, 1.015, 16.446], [7.531, 2.46, 20.588], [0.865, 0.98, 20.954], [2.145, 6.119, 20.541], [9.618, 2.363, 17.826], [4.466, 4.311, 24.626], [5.901, 0.811, 23.103], [9.714, 0.814, 24.628], [0.932, 6.187, 18.862], [2.062, 9.563, 22.618], [1.008, 7.921, 16.895], [9.717, 4.313, 24.626], [1.344, 2.727, 19.079], [1.023, 7.818, 21.074], [10.032, 2.566, 22.81], [3.636, 6.12, 18.94], [1.049, 4.177, 16.915], [8.568, 9.561, 24.201], [10.038, 9.566, 22.812], [4.784, 2.561, 22.812], [7.441, 9.544, 20.529], [3.347, 4.313, 20.672], [7.311, 6.064, 22.617], [10.036, 6.064, 22.806], [3.39, 8.096, 20.432], [4.822, 4.368, 19.298], [6.046, 8.039, 20.898], [2.537, 2.327, 20.64], [8.566, 2.563, 24.203], [4.786, 9.56, 22.81], [7.312, 9.558, 22.619], [7.276, 4.315, 24.573], [2.026, 7.812, 24.569], [0.972, 9.856, 16.193], [2.062, 6.06, 22.614], [7.258, 6.144, 17.27], [0.803, 4.578, 20.876], [4.786, 6.061, 22.81], [0.65, 0.817, 23.102], [8.706, 0.695, 20.091], [8.752, 8.357, 19.696], [6.122, 3.944, 20.769], [9.94, 7.718, 18.253], [10.516, 0.78, 19.054], [9.718, 7.811, 24.622], [6.693, 1.919, 18.721], [0.653, 7.812, 23.098], [5.904, 7.81, 23.103], [3.317, 6.06, 24.198], [3.316, 2.563, 24.201], [4.466, 7.81, 24.626], [10.355, 4.304, 19.012], [3.317, 9.56, 24.2], [7.31, 2.562, 22.62], [7.273, 0.812, 24.573], [5.07, 7.793, 19.157], [2.336, 6.214, 17.101], [4.319, 2.277, 19.613], [2.681, 2.298, 15.603], [0.86, 8.997, 14.43], [9.028, 5.665, 18.173], [2.111, 2.825, 17.132], [5.486, 2.711, 15.156], [6.115, 6.067, 18.915], [9.04, 1.9, 16.243], [8.532, 7.64, 16.794], [5.914, 7.828, 16.984], [7.519, 9.39, 16.009], [5.38, 0.978, 18.995], [4.284, 8.565, 16.198], [8.224, 9.444, 14.04], [6.703, 3.76, 15.748], [6.741, 2.313, 12.748], [3.017, 9.941, 15.711], [6.557, 4.021, 17.418], [2.224, 9.364, 20.647], [6.032, 9.725, 18.932], [8.385, 3.313, 15.371], [6.16, 0.791, 20.959], [1.508, 1.034, 17.426], [10.178, 0.982, 15.432], [6.702, 5.41, 15.359]]}, "notes_on_the_results": {"known_limit": "Where our DFT code holds a lanthanide's 4f shell in the core, it uses pslibrary's PAW files with an added f projector. That projector was set by agreement with VASP, so a repeat in VASP isn't wholly independent. "}, "run_times": ["melt and quench of 2 cells with the learned potential PET-MAD, 64 runs (170 atoms): 2,067 to 5,485 s each on 4 vCPUs (AMD EPYC, Intel Xeon).", "r²SCAN relaxation in our DFT code, 127 runs (170 atoms): 118 to 1,572 s each on 16 vCPUs (AMD EPYC, Intel Xeon).", "HSE06 single point in our DFT code, 4 runs (170 atoms): 917 to 1,765 s each on 16 vCPUs (AMD EPYC, Intel Xeon)."]}